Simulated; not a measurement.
{"film": "Ir", "face": "Ir(211)", "precursor": "Ir(acac)3", "co_reactants": ["HCOOH"], "abbreviations": {"Hacac": "acetylacetone (enol), C5H8O2", "acac": "acetylacetonate, C5H7O2"}, "about": "A calculated cycle of thermal atomic layer deposition (ALD), in growth on one face of the film itself, so it says nothing of nucleation on another material. Its values are calculated, and use a measurement only where they say so. The precursor and the process may never have been tried, and volatility wasn't calculated. * marks an adsorbed species, (g) a gas and (s) a solid. Formulas show which atoms are joined, and no multiple bonds.", "caveat": "In rev-vdW-DF2's tests of this slab with Cl, CO and an adatom, a finer k-mesh than the energies' moved an energy of adsorption by up to 0.008 eV (0.4%), a wider cell (where the site was the same) by 0.009 eV (0.5%), and more held layers by 0.02 eV (1.2%), where the percentages are of those energies' mean size.", "series": ["Thermal ALD on Ir(211) with HCOOH, in which the metal's precursor changes", "Thermal ALD on Ir(211) from Ir(acac)3, in which the co-reactant changes", "Thermal ALD from Ir(acac)3 and HCOOH, in which the film or its face changes"], "conditions": "Ir(acac)3 at 10 Pa for 2 s, then HCOOH at 100 Pa for 10 s, each followed by 5 s in vacuum.", "method": {"slab": "The slab was cut from the crystal at rev-vdW-DF2's lattice (a = 3.859 Å), and is 8.5 Å thick, with its lowest 50% of atoms held. It has (111) terraces three atoms wide, between (100) steps.", "dft": "Plane-wave PAW DFT in our DFT code. Each adsorbed fragment and each step was calculated alone on a slab about 11 to 14 Å wide. Learned potentials proposed poses and paths, and rev-vdW-DF2 gave the structures and the adsorbates' harmonic vibrations. r²SCAN+rVV10, optB88-vdW and RPBE are single points on those. optB88-vdW is close kin to rev-vdW-DF2, so their agreement shows little. RPBE has no dispersion, and can leave a molecule unbound on those structures, which acts as a false barrier to its landing, so its kinetics means little for bulky precursors.", "network": "The steps were listed by rule: the loss of each ligand, the scissions of small fragments, chosen transfers of H and of ligands, and the ways to volatile products. A step outside that list may be faster. A metal complex or silane that any of our cycles doses is taken only in the pose in which it lands, even where a step makes it on the face. Some have a form that is lower by 0.2 to about 2 eV, so such a step can be far too slow. A larger ligand breaks down only by the one or two routes that a rough search with the learned potential PET-MAD found easiest, and takes H in one order. That choice matters: for one Ru precursor, adding other cycles' carbon fragments cut the growth 7 to 600 times, and the precursor's own deposition thousands of times.", "rates": "Harmonic transition-state theory, on the adsorbates' own modes less a saddle's lowest, with those under 50 cm⁻¹ raised to that, and ideal gases with their full entropy. There's no tunnelling, and equivalent paths count once. Diffusion and a molecule's landing in its adsorbed state are assumed to have no barrier. An atom joins or leaves a solid, with no barrier, as a bare adatom. On a flat face a lone one usually lies well above the solid, so the last ligand may leave more easily at a real step or island. A metal atom can also do so with one of the face's O, as at a kink, and in a further run with one halogen. Either can give etching, which may or may not be real. Where DFT's layers of a compound film's own elements, or of Al or Zn, gather into islands, atoms also pass straight between those and the solids, which can speed etching as well as growth, though a step's values are a lone adatom's. Other atoms first have to leave theirs.", "simulation": "Our own mean-field rate equations, with 15 sites a nm² and nothing fitted to measurements, ran from the clean face for up to 100 cycles. Residues can go on building up for thousands, so even a growth that isn't marked as still changing may later fall, or stop. By-products never return, one with a metal, Si or B but no C or H leaves no faster than its vapour pressure in that functional allows (where it isn't also a reactant, and the calculated solids and 100 Pa of O2 can make it up; RPBE's is often many powers of ten above the others', and can give false etching), and the face keeps its structure. In a cycle, residues stay on top and block the face, and a solid that their chemical potentials favour is only noted. The precursor was also run by itself, on the steps that all its cycles on this face share, and once more with its metal's carbides, nitrides, oxides and phosphides free to grow and one atomic layer of the film within reach. Any carbon of its own can also become graphite, with no barrier, in a third such run, and in no other. In those three its own O, and its N except on a nitride, are crowded as its other fragments are. No other solid has a surface of its own, so the model can miss the growth of an oxide that ends a real window. The cycles ended sooner only where they repeated exactly, or were very slow to integrate. Any others are marked as still changing if their deposit varied by over 5% plus 0.005 atoms a nm² in the last 30, unless they swing. A swing's mean can depend on the time steps. Bare foreign adatoms that are under 1e-20 a site name no solid, unless the face also holds islands of them, or bare carbon chains.", "crowding": "A fragment's binding weakens as in DFT's layers of it, or of one with the same two or more atoms other than H, and steeply beyond the densest, which a small cell can make too sharp for a large ligand. Any other, and NH3, is raised by the layer's spreading pressure times its van der Waals footprint, and if it's volatile by at most its binding. Any attraction in DFT's layers is left out, unless single atoms gather into islands. A gas with a calculated vapour pressure counts as volatile above 1e-4 Pa, a sharp switch that can itself start or stop the growth. Only this cycle's own layers lend their curves, so another cycle on this face may crowd the same fragment differently. A molecule that may lie on top of the layer takes almost no room, so one that evaporates slowly can pile up past a layer. A metal complex's saddle is raised as its reactants are, and any other by the mean of its two sides. There are no hydrogen bonds between unlike species, so NH3 and H2O are hindered too much. In 5678 of our rev-vdW-DF2 calculations of a fragment or a saddle in a layer of another, made after this rule was chosen, the mean rise was 0.52 eV, and 0.80 eV by this rule, whose mean error was 0.50 eV (77% of the rises' mean size). 40% of those layers were of O, CO, Cl or F, and 75% on pure metals. A full layer can jam, since a step's products need their whole size in it, which can give a false lack of growth. Growth can be very sensitive to those sizes: making one residue 7% smaller cut one cycle's a hundredfold, and giving fragments that differ only in H their own sizes, in place of one, moved some onsets by over 200 K, in several functionals alike. The model also assumes that H crowds only H, that bare metal atoms crowd only each other, that a co-reactant's own O, N, halogen, Si, B, Al or Zn species crowd only each other (but for O beside a halide or oxide precursor), and that all the rest crowd each other. In DFT's layers those groups do crowd each other. The assumption stands in for a real layer's defects and for reactions on top of it, so the groups' amounts can add up to more than a real face holds. One further run has a single group. Where a layer was calculated in two cells, and its lone fragment binds more strongly in the wider one than in the narrower, that gain is left out, as is any smaller repulsion."}, "checks_against_measurements": ["This model missed our pass mark against published processes (70% of each outcome right, and temperatures within 50 K, better than guessing their median and 75% in order). So did an earlier version, whose cases guided its changes. It ran at its own doses, on flat faces, and is fitted to no case, but wasn't built blind to any. Growth counted, self-limited or not, at any temperature that the paper tried, unless one foreign solid stayed favoured. The figures are rev-vdW-DF2's. Its new cases are too few for a pass. Of 6 processes that grew the metal, it grew it in 3, but all of those are just old cases with one more dose. In 6 that grew an oxide or a nitride, it grew no metal, but nothing else either. For 7 precursors, its temperatures of decomposition were a mean 219 K from the published ones (42% of the absolute temperature; +162 K with its sign), or 120 K (23%; +40 K) if their carbon can become graphite, against 85 K for guessing their median. Many of the published ones are only upper bounds, and one is disputed. On the old cases, which are no test of the changes, it grew the metal in 19 of the 24 that did (RPBE in 4, and rev-vdW-DF2 in 2 if every adsorbate crowds every other), and wrongly in 3 of the 11 that didn't. It was off by 78 K (16%; +58 K) in 18 lowest reported temperatures of growth, against 47 K for guessing, and by 267 K (50%; +255 K) in 8 of decomposition, or 126 K (24%; +37 K) with graphite, against 86 K. Temperatures outside 50 to 650 °C count as those ends, and without graphite 9 of the 15 precursors didn't decompose below 650 °C. Most of the processes that grew the metal burn the ligands of Ru, Rh or Ir, and none confirms the model's growth from a chloride, or of a silicide or an aluminide.", "Against the tabulated enthalpies of 26 whole reactions of 12 precursors (halides, carbonyls and RuO₄), for each molecule of precursor, the mean absolute error was 1.57 eV (47% of the mean size) in rev-vdW-DF2, 1.59 (47%) in r²SCAN+rVV10, 1.94 (57%) in optB88-vdW and 1.76 (52%) in RPBE. Every one was too far uphill in every method, so the methods' spread doesn't show this error. VASP repeated three of them in all but RPBE, and was a further 0.05 to 0.36 eV uphill (2% to 13% of the error). In rev-vdW-DF2, 93 differences between them of over 0.3 eV (5.1 on average) were 15% off, and 95% had the right sign. So rev-vdW-DF2 missed our pass mark (0.5 eV and 15%). For 3 that burn two precursors' ligands, the mean absolute error was 5.53 eV (8.9% of the mean size) in rev-vdW-DF2, 4.46 (7.1%) in r²SCAN+rVV10, 5.67 (9.1%) in optB88-vdW and 4.88 (7.8%) in RPBE. So rev-vdW-DF2 missed our pass mark (the same).", "Against 15 barriers of small molecules on Ru, Rh, Ir and NiAl, derived from measurements (three are those of functionals that match molecular beams, one of them RPBE), the mean absolute error was 0.41 eV (46% of the mean size) in rev-vdW-DF2, 0.50 (55%) in r²SCAN+rVV10, 0.35 (39%) in optB88-vdW and 0.16 (18%) in RPBE. On average rev-vdW-DF2 put the 7 from the gas 0.56 eV (77%) too low, the 5 splittings on the surface 0.29 eV (31%) too low and the 3 recombinations 0.28 eV (22%) too high. In rev-vdW-DF2, 29 differences between them of over 0.2 eV (0.87 on average) were 58% off, and 86% had the right sign. So rev-vdW-DF2 missed our pass mark (0.2 eV and 25%, with differences under 50% off and 85% right in sign). RPBE met it. Trends between faces are barely tested. No measured case had a halogen, a precursor or a large ligand, or was on Mo or a silicide.", "Against 9 binding energies of H, O and small molecules on Ru, Rh and Ir, derived from measurements, the mean absolute error was 0.33 eV (29% of the mean size) in rev-vdW-DF2, 0.49 (43%) in r²SCAN+rVV10, 0.33 (29%) in optB88-vdW and 0.29 (25%) in RPBE. In rev-vdW-DF2, all of them were too strong. RPBE's error is mostly that of NH₃ and two alkanes, which it binds too weakly or not at all. In rev-vdW-DF2, 7 differences between them of over 0.2 eV (0.61 on average) were 25% off, and 100% had the right sign. So rev-vdW-DF2 missed our pass mark (0.2 eV and 25%, with differences under 50% off and 85% right in sign). Trends between faces are barely tested. No measured case had a halogen, a precursor or a large ligand, or was on Mo or a compound."], "this_network": {"fragments": 61, "steps": {"with a saddle": 93, "with no saddle on their lowest proposed path": 2, "with an estimated top": 1}, "layers": 12}, "how_steps_are_given": "Each functional's list is the reaction energy and the barrier (electronic, in eV), and log10 of the rate constant per second at 200, 300 and 400 °C. All are for the bare face, and count from reactants that lie apart, so crowding changes them. A rate is the constant times each reactant's coverage, and a landing's is for one site at its dose's pressure. The bonds and the prefactor are rev-vdW-DF2's, and the prefactor goes with the electronic barrier at 300 °C. The lists of fastest steps rank only scissions, chosen transfers and desorption, and not additions or most other reverse steps, which may be faster.", "cycle": {"simulation": "rev-vdW-DF2's at 375 °C", "outcome": "self-limited growth", "its last cycle's balance for each Ir atom, to two figures, without traces but with side reactions, which an endless supply of gas can make huge": "Ir(acac)3(g) + 35000 HCOOH(g) → Ir(s) + 20000 CO2(g) + 15000 CO(g) + 20000 H2(g) + 15000 H2O(g)", "route": "One closed route along that cycle's net flows, for one unit of Ir. Others run beside it, so its net reaction needn't be the balance.", "net": {"reaction": "Ir(acac)3(g) + 18 HCOOH(g) → Ir(s) + 33 CO(g) + 39/2 H2(g) + 9 H2O(g)", "electronic energy, and free energy at 200, 300 and 400 °C with each gas at 1 bar, in eV": {"rev-vdW-DF2": [38.11, 3.18, -2.85, -8.89], "r²SCAN+rVV10": [41.44, 6.52, 0.49, -5.55], "optB88-vdW": [35.86, 0.94, -5.09, -11.13], "RPBE": [31.04, -3.88, -9.91, -15.95]}, "agreement": "The functionals disagree on the sign at 300 °C, where they differ by up to 10.40 eV, or 227% of its mean size.", "by_other_methods": {"about": "Enthalpy at 298 K, partly from measurement. The gases and the solid's free atoms are in each method, in Gaussians, with rev-vdW-DF2's vibrations. The atoms condense by their elements' measured enthalpies of sublimation (CRC Handbook, 2000), and a compound forms from its elements in rev-vdW-DF2. It has no spin–orbit coupling, whose lowering of a heavy atom would put deposition further downhill. No rate or simulation uses it. Against the tabulated enthalpies of 12 reductions of gaseous halides and oxides by H₂, the mean absolute error was 0.46 eV (20% of the mean size) in ωB97M-V, 0.55 (23%) in ωB97M(2) and 0.35 (15%) in CCSD(T). So ωB97M-V missed our pass mark (0.5 eV and 15%). On the 26 reactions by which the slabs' methods were checked, the mean absolute error was 0.72 eV (21% of the mean size) in ωB97M-V, 0.85 (25%) in ωB97M(2) and 0.32 (9.4%) in CCSD(T). On the 3 that burn ligands, the mean absolute error was 1.68 eV (2.7% of the mean size) in ωB97M-V, 1.68 (2.7%) in ωB97M(2) and 0.32 (2.1%) in CCSD(T) (on the 1 that gave a value). No scored case had Rh or Ir.", "enthalpy_at_25_°C_eV": {"ωB97M-V": 23.15, "ωB97M(2)": 22.52}}}, "doses": [{"dose": "Ir(acac)3", "sum": "Ir(acac)3(g) → Ir(s) + 6 CO(g) + 21/2 H2(g) + 9/2 C2*", "steps": [{"step": "Ir(acac)3(g) → Ir(acac)3*", "rev-vdW-DF2": [-3.22, 0.0, 3.6, 3.5, 3.5], "r²SCAN+rVV10": [-3.99, 0.0, 3.6, 3.5, 3.5], "optB88-vdW": [-3.32, 0.0, 3.6, 3.5, 3.5], "RPBE": [-0.34, 0.0, -1.5, -2.0, -2.4]}, {"step": "Ir(acac)3* → Ir(CH3C(O)CC(CH3)O)(acac)2* + H*", "rev-vdW-DF2": [-1.62, 0.65, 6.8, 7.7, 8.3], "r²SCAN+rVV10": [-1.89, 0.43, 9.2, 9.6, 10.0], "optB88-vdW": [-1.47, 0.77, 5.5, 6.7, 7.4], "RPBE": [-0.4, 1.73, -4.7, -1.8, 0.3], "bonds_at_the_saddle": "C–H 1.43 Å", "log10_prefactor": 13.4}, {"step": "Ir(CH3C(O)CC(CH3)O)(acac)2* → Ir(acac)2* + CH3C(O)CC(CH3)O*", "rev-vdW-DF2": [-2.15, 0.33, 10.1, 10.6, 10.9], "r²SCAN+rVV10": [-2.28, 0.32, 10.2, 10.7, 11.0], "optB88-vdW": [-1.93, 0.43, 9.0, 9.7, 10.2], "RPBE": [-2.61, 0.32, 10.1, 10.6, 11.0], "bonds_at_the_saddle": "Ir–O 3.10 Å", "log10_prefactor": 13.5}, {"step": "Ir(acac)2* → Ir(acac)* + acac*", "rev-vdW-DF2": [-0.45, 0.56, 7.2, 8.2, 9.0], "r²SCAN+rVV10": [-0.45, 0.6, 6.7, 7.8, 8.6], "optB88-vdW": [-0.4, 0.45, 8.3, 9.2, 9.8], "RPBE": [-0.79, 0.57, 7.0, 8.1, 8.8], "bonds_at_the_saddle": "Ir–O 3.47 Å", "log10_prefactor": 13.1}, {"step": "Ir(acac)* → Ir(CH3C(O)CC(CH3)O)* + H*", "rev-vdW-DF2": [-0.35, 0.76, 6.5, 7.7, 8.6], "r²SCAN+rVV10": [-0.42, 0.81, 5.9, 7.3, 8.2], "optB88-vdW": [-0.22, 0.8, 6.1, 7.4, 8.3], "RPBE": [-0.04, 0.56, 8.6, 9.5, 10.1], "bonds_at_the_saddle": "C–H 1.51 Å", "log10_prefactor": 14.4}, {"step": "Ir(CH3C(O)CC(CH3)O)* → Ir* + CH3C(O)CC(CH3)O*", "note": "Its lowest proposed path only rose, with no saddle, so the barrier is a lower bound for that path.", "rev-vdW-DF2": [-0.19, 0.52, 6.5, 7.5, 8.3], "r²SCAN+rVV10": [-0.13, 0.63, 5.4, 6.6, 7.5], "optB88-vdW": [-0.3, 0.39, 7.9, 8.7, 9.3], "RPBE": [-0.65, 0.05, 11.5, 11.7, 11.8], "log10_prefactor": 12.2}, {"step": "acac* → CH3C(O)CC(CH3)O* + H*", "rev-vdW-DF2": [-0.38, 0.55, 8.3, 9.2, 9.8], "r²SCAN+rVV10": [-0.44, 0.57, 8.1, 9.0, 9.7], "optB88-vdW": [-0.37, 0.57, 8.2, 9.1, 9.7], "RPBE": [-0.48, 0.51, 8.8, 9.6, 10.1], "bonds_at_the_saddle": "C–H 1.49 Å", "log10_prefactor": 14.1}, {"step": "CH3C(O)CC(CH3)O* → CH3C(O)CC(CH2)O* + H*", "times": "3", "rev-vdW-DF2": [-0.12, 0.86, 4.5, 5.8, 6.7], "r²SCAN+rVV10": [-0.32, 0.89, 4.1, 5.5, 6.5], "optB88-vdW": [0.01, 0.89, 4.2, 5.6, 6.6], "RPBE": [0.61, 1.15, 1.4, 3.2, 4.6], "bonds_at_the_saddle": "C–H 1.93 Å", "log10_prefactor": 13.4}, {"step": "CH3C(O)CC(CH2)O* → CH3C(O)CC(CH)O* + H*", "times": "3", "rev-vdW-DF2": [-0.3, 0.63, 7.4, 8.3, 9.0], "r²SCAN+rVV10": [-0.48, 0.54, 8.4, 9.1, 9.7], "optB88-vdW": [-0.16, 0.77, 5.9, 7.1, 8.0], "RPBE": [-0.13, 0.81, 5.5, 6.8, 7.7], "bonds_at_the_saddle": "C–H 1.43 Å", "log10_prefactor": 13.9}, {"step": "CH3C(O)CC(CH)O* → CH2C(O)CC(CH)O* + H*", "times": "3", "rev-vdW-DF2": [-0.44, 0.71, 6.0, 7.1, 7.9], "r²SCAN+rVV10": [-0.49, 0.65, 6.6, 7.6, 8.3], "optB88-vdW": [-0.41, 0.79, 5.1, 6.3, 7.2], "RPBE": [-0.4, 0.91, 3.8, 5.3, 6.3], "bonds_at_the_saddle": "C–H 1.37 Å", "log10_prefactor": 13.3}, {"step": "CH2C(O)CC(CH)O* → CH2C(O)CCO* + CH*", "times": "3", "rev-vdW-DF2": [-0.09, 1.33, 0.4, 2.8, 4.5], "r²SCAN+rVV10": [-0.07, 1.38, -0.2, 2.3, 4.1], "optB88-vdW": [-0.05, 1.35, 0.2, 2.6, 4.3], "RPBE": [-0.26, 1.31, 0.6, 3.0, 4.6], "bonds_at_the_saddle": "C–C 2.25 Å", "log10_prefactor": 14.5}, {"step": "CH2C(O)CCO* → CHC(O)CCO* + H*", "times": "3", "rev-vdW-DF2": [-0.11, 0.64, 8.2, 9.2, 9.9], "r²SCAN+rVV10": [-0.22, 0.67, 7.8, 8.9, 9.6], "optB88-vdW": [-0.02, 0.67, 7.8, 8.9, 9.6], "RPBE": [-0.21, 0.47, 10.0, 10.7, 11.2], "bonds_at_the_saddle": "C–H 1.48 Å", "log10_prefactor": 14.8}, {"step": "CHC(O)CCO* → CHC(C)O* + CO*", "times": "3", "rev-vdW-DF2": [-1.73, 0.51, 8.3, 9.2, 9.9], "r²SCAN+rVV10": [-1.87, 0.59, 7.5, 8.5, 9.3], "optB88-vdW": [-1.75, 0.46, 8.8, 9.6, 10.2], "RPBE": [-2.02, 0.45, 9.0, 9.8, 10.3], "bonds_at_the_saddle": "C–C 1.93 Å", "log10_prefactor": 13.7}, {"step": "CHC(C)O* → CCO* + CH*", "times": "3", "rev-vdW-DF2": [-0.02, 0.92, 4.3, 5.9, 7.1], "r²SCAN+rVV10": [-0.06, 0.97, 3.8, 5.5, 6.7], "optB88-vdW": [0.04, 0.9, 4.4, 6.1, 7.2], "RPBE": [0.0, 0.91, 4.3, 5.9, 7.1], "bonds_at_the_saddle": "C–C 2.20 Å", "log10_prefactor": 14.0}, {"step": "CCO* → CO* + C*", "times": "3", "rev-vdW-DF2": [-1.06, 0.35, 9.6, 10.2, 10.7], "r²SCAN+rVV10": [-1.23, 0.32, 9.9, 10.5, 10.9], "optB88-vdW": [-1.14, 0.31, 10.0, 10.6, 11.0], "RPBE": [-1.28, 0.14, 11.8, 12.0, 12.2], "bonds_at_the_saddle": "C–C 1.76 Å", "log10_prefactor": 13.3}, {"step": "CO* → CO(g)", "times": "6", "rev-vdW-DF2": [2.45, 2.45, -9.7, -5.3, -2.3], "r²SCAN+rVV10": [2.71, 2.71, -12.5, -7.6, -4.2], "optB88-vdW": [2.4, 2.4, -9.1, -4.8, -1.9], "RPBE": [2.14, 2.14, -6.4, -2.6, 0.1], "log10_prefactor": 16.2}, {"step": "CH* → C* + H*", "times": "3/2", "rev-vdW-DF2": [0.05, 0.94, 4.4, 6.0, 7.1], "r²SCAN+rVV10": [-0.08, 0.89, 4.9, 6.4, 7.4], "optB88-vdW": [0.09, 0.99, 3.9, 5.5, 6.7], "RPBE": [0.12, 0.99, 3.9, 5.5, 6.7], "bonds_at_the_saddle": "C–H 1.51 Å", "log10_prefactor": 14.2}, {"step": "CH* + C* → CHC*", "times": "9/2", "rev-vdW-DF2": [-0.23, 1.12, 1.4, 3.5, 4.9], "r²SCAN+rVV10": [-0.16, 1.18, 0.8, 3.0, 4.5], "optB88-vdW": [-0.19, 1.12, 1.4, 3.4, 4.9], "RPBE": [-0.15, 1.17, 0.9, 3.0, 4.5], "bonds_at_the_saddle": "C–C 2.28 Å", "log10_prefactor": 13.3}, {"step": "CHC* → C2* + H*", "times": "9/2", "rev-vdW-DF2": [0.2, 1.07, 3.0, 4.9, 6.1], "r²SCAN+rVV10": [0.09, 1.04, 3.3, 5.1, 6.3], "optB88-vdW": [0.26, 1.13, 2.4, 4.3, 5.7], "RPBE": [0.26, 1.14, 2.4, 4.3, 5.6], "bonds_at_the_saddle": "C–H 1.53 Å", "log10_prefactor": 14.3}, {"step": "2 H* → H2*, with no saddle by assumption", "times": "21/2", "note": "Many starts of H2* fell apart as they relaxed on the learned potential PET-MAD, so the simulation lets it split and rejoin with no saddle, beside any path that has one. DFT didn't test that.", "reaction_energy_eV": {"rev-vdW-DF2": 1.48, "r²SCAN+rVV10": 1.76, "optB88-vdW": 1.35, "RPBE": 1.31}}, {"step": "H2* → H2(g)", "times": "21/2", "rev-vdW-DF2": [0.06, 0.06, 11.6, 11.6, 11.5], "r²SCAN+rVV10": [0.07, 0.07, 11.5, 11.5, 11.4], "optB88-vdW": [0.07, 0.07, 11.4, 11.4, 11.4], "RPBE": [-0.02, 0.0, 12.4, 12.2, 12.1], "log10_prefactor": 12.1}, {"step": "Ir* → Ir(s)", "reaction_energy_eV": {"rev-vdW-DF2": -0.52, "r²SCAN+rVV10": -0.51, "optB88-vdW": -0.49, "RPBE": -0.47}}]}, {"dose": "HCOOH", "sum": "18 HCOOH(g) + 9/2 C2* → 27 CO(g) + 9 H2(g) + 9 H2O(g)", "steps": [{"step": "HCOOH(g) → HCOOH*", "times": "18", "rev-vdW-DF2": [-1.11, 0.0, 5.1, 5.0, 5.0], "r²SCAN+rVV10": [-1.35, 0.0, 5.1, 5.0, 5.0], "optB88-vdW": [-1.12, 0.0, 5.1, 5.0, 5.0], "RPBE": [-0.47, 0.0, 5.1, 5.0, 4.9]}, {"step": "HCOOH* → COOH* + H*", "times": "18", "rev-vdW-DF2": [-1.01, 0.1, 11.7, 11.8, 11.9], "r²SCAN+rVV10": [-1.17, 0.06, 12.1, 12.1, 12.2], "optB88-vdW": [-0.94, 0.16, 11.1, 11.3, 11.5], "RPBE": [-0.99, 0.21, 10.6, 10.9, 11.1], "bonds_at_the_saddle": "C–H 1.16 Å", "log10_prefactor": 12.7}, {"step": "COOH* → CO* + OH*", "times": "18", "rev-vdW-DF2": [-1.0, 0.43, 9.3, 10.0, 10.6], "r²SCAN+rVV10": [-1.12, 0.46, 8.9, 9.7, 10.3], "optB88-vdW": [-1.03, 0.4, 9.6, 10.3, 10.8], "RPBE": [-1.04, 0.41, 9.5, 10.2, 10.7], "bonds_at_the_saddle": "C–O 1.62 Å", "log10_prefactor": 13.8}, {"step": "2 OH* → H2O* + O*", "times": "9", "rev-vdW-DF2": [0.44, 0.77, 5.8, 7.1, 7.9], "r²SCAN+rVV10": [0.52, 0.92, 4.2, 5.7, 6.8], "optB88-vdW": [0.45, 0.79, 5.6, 6.9, 7.8], "RPBE": [0.38, 0.66, 7.0, 8.0, 8.7], "bonds_at_the_saddle": "O–H 1.16 Å, H–O 1.27 Å", "log10_prefactor": 13.8}, {"step": "H2O* → H2O(g)", "times": "9", "rev-vdW-DF2": [0.72, 0.72, 7.8, 9.0, 9.7], "r²SCAN+rVV10": [0.9, 0.9, 5.9, 7.4, 8.4], "optB88-vdW": [0.71, 0.71, 8.0, 9.1, 9.8], "RPBE": [0.29, 0.29, 12.4, 12.8, 13.0], "log10_prefactor": 15.3}, {"step": "C2* + H* → CHC*", "times": "9/2", "rev-vdW-DF2": [-0.2, 0.87, 3.8, 5.4, 6.6], "r²SCAN+rVV10": [-0.09, 0.95, 2.9, 4.7, 6.0], "optB88-vdW": [-0.26, 0.87, 3.8, 5.4, 6.6], "RPBE": [-0.26, 0.87, 3.8, 5.4, 6.6], "bonds_at_the_saddle": "C–H 1.53 Å", "log10_prefactor": 13.1}, {"step": "CHC* → CH* + C*", "times": "9/2", "rev-vdW-DF2": [0.23, 1.35, -0.8, 1.7, 3.4], "r²SCAN+rVV10": [0.16, 1.33, -0.7, 1.8, 3.5], "optB88-vdW": [0.19, 1.31, -0.4, 1.9, 3.6], "RPBE": [0.15, 1.32, -0.5, 1.9, 3.6], "bonds_at_the_saddle": "C–C 2.28 Å", "log10_prefactor": 13.5}, {"step": "CH* → C* + H*", "times": "9/2", "values": "as above"}, {"step": "C* + O* → CO*", "times": "9", "rev-vdW-DF2": [-0.77, 1.3, -0.9, 1.5, 3.2], "r²SCAN+rVV10": [-0.7, 1.4, -1.9, 0.7, 2.5], "optB88-vdW": [-0.83, 1.34, -1.3, 1.1, 2.9], "RPBE": [-1.08, 1.45, -2.5, 0.2, 2.1], "bonds_at_the_saddle": "C–O 1.97 Å", "log10_prefactor": 13.0}, {"step": "CO* → CO(g)", "times": "27", "values": "as above"}, {"step": "2 H* → H2*, with no saddle by assumption", "times": "9", "values": "as above"}, {"step": "H2* → H2(g)", "times": "9", "values": "as above"}]}]}, "competing_reactions": {"fastest_steps_of_each_reactant_and_ligand": {"Ir(acac)3*": [{"step": "Ir(acac)3* → Ir(CH3C(O)CC(CH3)O)(acac)2* + H*", "values": "as above"}, {"step": "Ir(acac)3* → Ir(acac)2* + acac*", "note": "Its top is the highest of several saddles.", "rev-vdW-DF2": [-3.38, 1.22, 1.1, 3.3, 4.9], "r²SCAN+rVV10": [-3.73, 1.22, 1.1, 3.3, 4.9], "optB88-vdW": [-3.03, 1.21, 1.3, 3.4, 4.9], "RPBE": [-2.54, 1.51, -2.0, 0.7, 2.7], "bonds_at_the_saddle": "Ir–O 2.03 Å", "log10_prefactor": 14.0}, {"step": "Ir(acac)3* + H* → Ir(acac)2* + Hacac*", "note": "Its top isn't a converged saddle, but is held where a learned potential's was.", "rev-vdW-DF2": [-2.79, 2.12, -7.9, -4.0, -1.3], "r²SCAN+rVV10": [-3.06, 2.26, -9.3, -5.2, -2.3], "optB88-vdW": [-2.45, 2.12, -7.8, -3.9, -1.2], "RPBE": [-1.86, 2.52, -12.1, -7.5, -4.3], "log10_prefactor": 14.7}, {"step": "Ir(acac)3* → Ir(acac)3(g)", "rev-vdW-DF2": [3.22, 3.22, -12.7, -6.7, -2.6], "r²SCAN+rVV10": [3.99, 3.99, -20.8, -13.5, -8.3], "optB88-vdW": [3.32, 3.32, -13.8, -7.6, -3.3], "RPBE": [0.34, 0.34, 13.0, 13.1, 13.1], "log10_prefactor": 21.6}], "HCOOH*": [{"step": "HCOOH* → COOH* + H*", "values": "as above"}, {"step": "HCOOH* → HCOO* + H*", "rev-vdW-DF2": [-1.2, 0.24, 11.6, 11.8, 11.9], "r²SCAN+rVV10": [-1.36, 0.28, 11.2, 11.4, 11.7], "optB88-vdW": [-1.18, 0.24, 11.6, 11.8, 12.0], "RPBE": [-1.13, 0.2, 12.0, 12.1, 12.2], "bonds_at_the_saddle": "O–H 1.57 Å", "log10_prefactor": 13.9}, {"step": "acac* + HCOOH* → Hacac* + HCOO*", "rev-vdW-DF2": [-0.61, 0.37, 8.0, 8.7, 9.2], "r²SCAN+rVV10": [-0.7, 0.35, 8.1, 8.8, 9.3], "optB88-vdW": [-0.6, 0.31, 8.6, 9.2, 9.6], "RPBE": [-0.46, 0.43, 7.4, 8.2, 8.7], "bonds_at_the_saddle": "O–H 1.62 Å, O–H 1.01 Å", "log10_prefactor": 11.9}, {"step": "HCOOH* → HCOOH(g)", "rev-vdW-DF2": [1.11, 1.11, 5.1, 7.1, 8.4], "r²SCAN+rVV10": [1.35, 1.35, 2.7, 5.0, 6.7], "optB88-vdW": [1.12, 1.12, 5.0, 7.0, 8.3], "RPBE": [0.47, 0.47, 12.0, 12.7, 13.1], "log10_prefactor": 16.9}], "acac*": [{"step": "acac* → CH3C(O)CC(CH3)O* + H*", "values": "as above"}, {"step": "acac* + HCOOH* → Hacac* + HCOO*", "values": "as above"}, {"step": "acac* → CH3C(CH)O* + CH3CO*", "rev-vdW-DF2": [-0.55, 0.65, 6.5, 7.7, 8.5], "r²SCAN+rVV10": [-0.6, 0.68, 6.2, 7.4, 8.3], "optB88-vdW": [-0.56, 0.64, 6.7, 7.8, 8.6], "RPBE": [-0.72, 0.66, 6.5, 7.6, 8.5], "bonds_at_the_saddle": "C–C 2.10 Å", "log10_prefactor": 13.4}]}, "the_precursor_alone": {"about": "One dose and purge of the precursor on the clean face at 400 °C, in rev-vdW-DF2's simulation.", "gases_given_off_less_taken_up_per_nm2": {"H2(g)": 8.7, "CO(g)": 5.0, "Ir(acac)3(g)": -0.83}, "left_on_each_nm2": {"C2*": 3.7}, "one_of_its_routes": "Ir(acac)3(g) → Ir(s) + 6 CO(g) + 21/2 H2(g) + 9/2 C2*", "steps": [{"step": "Ir(acac)3(g) → Ir(acac)3*", "values": "as above"}, {"step": "Ir(acac)3* → Ir(CH3C(O)CC(CH3)O)(acac)2* + H*", "values": "as above"}, {"step": "Ir(CH3C(O)CC(CH3)O)(acac)2* → Ir(acac)2* + CH3C(O)CC(CH3)O*", "values": "as above"}, {"step": "Ir(acac)2* → Ir(acac)* + acac*", "values": "as above"}, {"step": "Ir(acac)* → Ir(CH3C(O)CC(CH3)O)* + H*", "values": "as above"}, {"step": "Ir(CH3C(O)CC(CH3)O)* → Ir* + CH3C(O)CC(CH3)O*", "values": "as above"}, {"step": "acac* → CH3C(O)CC(CH3)O* + H*", "values": "as above"}, {"step": "CH3C(O)CC(CH3)O* → CH3C(O)CC(CH2)O* + H*", "times": "3", "values": "as above"}, {"step": "CH3C(O)CC(CH2)O* → CH3C(O)CC(CH)O* + H*", "times": "3", "values": "as above"}, {"step": "CH3C(O)CC(CH)O* → CH2C(O)CC(CH)O* + H*", "times": "3", "values": "as above"}, {"step": "CH2C(O)CC(CH)O* → CH2C(O)CCO* + CH*", "times": "3", "values": "as above"}, {"step": "CH2C(O)CCO* → CHC(O)CCO* + H*", "times": "3", "values": "as above"}, {"step": "CHC(O)CCO* → CHC(C)O* + CO*", "times": "3", "values": "as above"}, {"step": "CHC(C)O* → CCO* + CH*", "times": "3", "values": "as above"}, {"step": "CCO* → CO* + C*", "times": "3", "values": "as above"}, {"step": "CO* → CO(g)", "times": "6", "values": "as above"}, {"step": "CH* → C* + H*", "times": "3/2", "values": "as above"}, {"step": "CH* + C* → CHC*", "times": "9/2", "values": "as above"}, {"step": "CHC* → C2* + H*", "times": "9/2", "values": "as above"}, {"step": "2 H* → H2*, with no saddle by assumption", "times": "21/2", "values": "as above"}, {"step": "H2* → H2(g)", "times": "21/2", "values": "as above"}, {"step": "Ir* → Ir(s)", "values": "as above"}]}, "by_thermodynamics": {"about": "Each reactant's most favourable overall reaction by itself or with the film, whatever its rate, among the calculated solids and this network's gases, by rev-vdW-DF2's free energy at 300 °C.", "Ir(acac)3": {"reaction": "Ir(acac)3(g) → Ir(s) + 27/4 C(s) + 3 CO2(g) + 21/4 CH4(g)", "electronic energy, and free energy at 200, 300 and 400 °C with each gas at 1 bar, in eV": {"rev-vdW-DF2": [-4.68, -9.81, -10.78, -11.72], "r²SCAN+rVV10": [-4.52, -9.65, -10.61, -11.55], "optB88-vdW": [-4.56, -9.69, -10.65, -11.59], "RPBE": [-5.51, -10.64, -11.61, -12.55]}, "agreement": "The functionals agree on the sign at 300 °C, where they differ by up to 1.00 eV, or 9% of its mean size."}, "HCOOH": {"reaction": "HCOOH(g) → 3/4 CO2(g) + 1/4 CH4(g) + 1/2 H2O(g)", "electronic energy, and free energy at 200, 300 and 400 °C with each gas at 1 bar, in eV": {"rev-vdW-DF2": [-0.48, -0.78, -0.84, -0.9], "r²SCAN+rVV10": [-0.51, -0.81, -0.87, -0.93], "optB88-vdW": [-0.5, -0.8, -0.86, -0.92], "RPBE": [-0.62, -0.92, -0.98, -1.04]}, "agreement": "The functionals agree on the sign at 300 °C, where they differ by up to 0.14 eV, or 16% of its mean size."}}, "decomposition_in_the_gas": {"method": "Single points in Gaussian bases in our DFT code, on PBE0-D3(BJ) structures, for the single steps that a search with the learned potential OrbMol-v2 found likeliest. Saddles have transition-state theory's rates, and bonds that break without one a ceiling, from rejoining at every collision. The rates are for 10 Pa of the vapour in 100 Pa of N2, and are forward ones alone, so less is lost where the products rejoin. Surfaces, chains and routes of several steps aren't counted, and can be far faster. Against 5 measured rates of silanes' and aluminium alkyls' eliminations at high pressure, the rates were off by a mean factor of 18.1 in ωB97M-V, 19.8 in PBE0-D3(BJ) and 86.0 in r²SCAN-D4. As free-energy barriers, in ωB97M-V, 8 differences between them of over 0.2 eV (0.68 on average) were 29% off, and 100% had the right sign. So ωB97M-V missed our pass mark (tenfold, with differences under 50% off and 85% right in sign). No transition metal's rate was checked, nor the slowing at low pressure. These rates aren't in the simulation.", "Ir(acac)3": {"fastest_at_400_°C": "Ir(acac)3 → Ir(acac)2 + acac", "log10 of a ceiling on the calculated channels' forward rate per second at 200, 300 and 400 °C": {"ωB97M-V": [-12.3, -6.2, -2.0], "PBE0-D3(BJ)": [-11.5, -5.6, -1.4], "r²SCAN-D4": [-12.6, -6.5, -2.2], "ωB97M(2)": [-14.3, -7.9, -3.4]}}, "HCOOH": {"fastest_at_400_°C": "HCOOH → H2O + CO", "log10 of the calculated channels' forward rate per second at 200, 300 and 400 °C": {"ωB97M-V": [-18.4, -13.1, -9.4], "PBE0-D3(BJ)": [-18.0, -12.8, -9.1], "r²SCAN-D4": [-16.7, -11.7, -8.2], "ωB97M(2)": [-18.3, -13.0, -9.3], "CCSD(T)": [-18.4, -13.1, -9.3]}}}}, "simulated_growth": {"about": "Simulated every 25 °C. Growth is the metal's atoms a nm² in the last cycle, and counts from 0.15. It's unlimited, as in chemical vapour deposition, if it's over 30 or if a dose of the precursor by itself still deposits over a quarter as much after 200 to 1,900 s of it, on the shared steps, which lack any traps or routes that this cycle's add. That deposit may then still be changing, by tenfold or more. What one reactant deposits otherwise is named at about that share, and etching is a net loss of the metal. Such rates assume an endless supply of gas. Self-limited growth needn't be saturated, since the cycle may clear the residues that stop a reactant by itself. A window is where growth is self-limited, the metal's share of the deposit is within 9 at.% of the film's, the precursor doesn't go on depositing with its residues, and no foreign solid is named. One is named only if it's favoured at the end of every dose (in unlimited growth, of the precursor's), among the elements and the incomplete set of compounds, nearly all binary, that were calculated. The face also has to hold over one atom a nm² of each of its foreign elements, even if only in whole ligands, so a solid may be favoured within a window too. Of several, the one that gains most for each of its atoms is named, though another may be more stable. All four functionals put every checked deposition from a halide, a carbonyl or RuO4 too far uphill, by about half of its enthalpy's mean size, so a lack of growth, or etching, may be false even where they agree.", "doubt": "In the model all sites are alike, and each fragment and top has the best place that was found, so on this face every site can act as the step's edge, and the terraces have no paths of their own. The precursor's carbon has no sink in the model's main runs, so any that stays shuts the face, and limits the growth by assumption. A lack of deposition by the precursor alone, or a window's upper end, is therefore no sign that it's stable. In the other limit, if its carbon can also become graphite with no barrier, which may be too easy, the precursor alone first goes on depositing at 250 °C in rev-vdW-DF2. Only bare C atoms and chains become graphite, so any other fragments can jam the face, and delay that by over 100 K.", "rev-vdW-DF2": {"outcomes": {"50 to 225 °C": "no growth of Ir, with solid C favoured", "250 to 300 °C": "self-limited growth, with solid C favoured", "325 to 650 °C": "self-limited growth"}, "°C": [100, 150, 200, 250, 300, 350, 400], "Ir in a cycle": [0, 0, 0.013, 0.19, 0.87, 0.93, 0.89], "Ir from the precursor alone, with no sink for its carbon": [0, 0, 0, 0, 0, 0, 0], "Ir from the precursor alone, if its residues can form solids, and its carbon graphite, with no barrier": [0, 0, 0.024, 0.55, 4.5, 26, 120], "C left in broken ligands by its first dose": [14, 14, 12, 8.1, 7.8, 7.7, 7.5], "at_225_°C_where_the_cycles_give_no_growth": {"left_on_each_nm2": {"CO*": 6.8, "O*": 2.2, "H*": 1.8, "C2*": 0.53}, "most_limiting_step": "CO* → CO(g), in the dose and purge of HCOOH. Its barrier on the bare face is 2.45 eV. Made ten times faster both ways, it raises the growth a few cycles later from 0.055 to 0.13, the most of 34 tried that pile up no residue. Over the last 20 of 200 more cycles the mean growth is 0.12 with that haste, and 0.055 without."}}, "r²SCAN+rVV10": {"outcomes": {"50 to 250 °C": "no growth of Ir, with solid C favoured", "275 to 325 °C": "self-limited growth, with solid C favoured", "350 to 650 °C": "self-limited growth"}, "°C": [100, 150, 200, 250, 300, 350, 400], "Ir in a cycle": [0, 0, 0, 0.092, 0.68, 1.4, 1.4], "Ir from the precursor alone, with no sink for its carbon": [0, 0, 0, 0, 0, 0, 0], "Ir from the precursor alone, if its residues can form solids, and its carbon graphite, with no barrier": [0, 0, 0.011, 0.15, 1.6, 13, 79], "C left in broken ligands by its first dose": [12, 14, 14, 12, 9.7, 11, 11], "at_250_°C_where_the_cycles_give_no_growth": {"left_on_each_nm2": {"CO*": 7.3, "H*": 5.4, "O*": 2.3, "C2*": 0.83}, "most_limiting_step": "CO* → CO(g), in the dose and purge of HCOOH. Its barrier on the bare face is 2.71 eV. Made ten times faster both ways, it raises the growth a few cycles later from 0.092 to 0.2, the most of 35 tried that pile up no residue. Over the last 20 of 200 more cycles the mean growth is 0.2 with that haste, and 0.092 without."}}, "optB88-vdW": {"outcomes": {"50 to 225 °C": "no growth of Ir, with solid C favoured", "250 to 300 °C": "self-limited growth, with solid C favoured", "325 to 650 °C": "self-limited growth"}, "°C": [100, 150, 200, 250, 300, 350, 400], "Ir in a cycle": [0, 0, 0.028, 0.32, 0.96, 0.93, 0.89], "Ir from the precursor alone, with no sink for its carbon": [0, 0, 0, 0, 0, 0, 0], "Ir from the precursor alone, if its residues can form solids, and its carbon graphite, with no barrier": [0, 0.0056, 0.042, 0.84, 7.5, 50, 230], "C left in broken ligands by its first dose": [14, 14, 12, 8.3, 8.0, 7.7, 7.4], "at_225_°C_where_the_cycles_give_no_growth": {"left_on_each_nm2": {"CO*": 6.8, "O*": 2.6, "C2*": 0.52, "H*": 0.35}, "most_limiting_step": "CO* → CO(g), in the dose and purge of HCOOH. Its barrier on the bare face is 2.40 eV. Made ten times faster both ways, it raises the growth a few cycles later from 0.1 to 0.28, the most of 38 tried that pile up no residue. Over the last 20 of 200 more cycles the mean growth is 0.28 with that haste, and 0.1 without."}}, "RPBE": {"outcomes": {"50 to 650 °C": "no growth of Ir"}, "°C": [100, 150, 200, 250, 300, 350, 400], "Ir in a cycle": [0, 0, 0, 0, 0, 0, 0], "Ir from the precursor alone, with no sink for its carbon": [0, 0, 0, 0, 0, 0, 0], "Ir from the precursor alone, if its residues can form solids, and its carbon graphite, with no barrier": [0, 0, 0, 0, 0, 0, 0], "C left in broken ligands by its first dose": [0, 0, 0, 0, 0, 0, 0], "at_400_°C_where_the_cycles_give_no_growth": {"left_on_each_nm2": {"O*": 2.6}}}, "rev-vdW-DF2, if every adsorbate crowds every other": {"50 to 225 °C": "no growth of Ir, with solid C favoured", "250 to 275 °C": "self-limited growth, with solid C favoured", "300 to 650 °C": "self-limited growth"}}, "one_simulated_cycle": {"about": "Cycle 3 of rev-vdW-DF2's simulation at 375 °C, on each nm². Only the largest amounts are given.", "doses": [{"dose": "Ir(acac)3", "gases_given_off_less_taken_up": {"H2(g)": 9.7, "CO(g)": 8.9, "Ir(acac)3(g)": -0.92}, "left_after_its_purge": {"C2*": 3.7}}, {"dose": "HCOOH", "gases_given_off_less_taken_up": {"HCOOH(g)": -33000, "H2(g)": 19000, "CO2(g)": 19000, "CO(g)": 14000, "H2O(g)": 14000}, "left_after_its_purge": {"CO*": 2.6, "O*": 0.84}}]}, "simulated_window_up_to_400_°C": {"rev-vdW-DF2": "325 to 400 °C", "r²SCAN+rVV10": "350 to 400 °C", "optB88-vdW": "325 to 400 °C", "RPBE": "none", "agreement": "The functionals disagree on whether there is one.", "rev-vdW-DF2, if every adsorbate crowds every other": "300 to 400 °C", "what the precursor's own deposition leaves of each window if its carbon can also become graphite with no barrier": {"rev-vdW-DF2": "none", "r²SCAN+rVV10": "none", "optB88-vdW": "none"}, "caveat": "Within rev-vdW-DF2's window, a long dose of the precursor by itself favours solid C. It might go on decomposing on that solid, which the model can't show, so a real window may end far lower.", "solids_within_a_cycle": "At 375 °C rev-vdW-DF2 favours solid C after Ir(acac)3, by 0.63 eV an atom. The model keeps such atoms on top, for another dose to remove, so a real film may be less pure, or that solid.", "self-limited growth, without the window's other conditions": {"rev-vdW-DF2": "250 to 400 °C", "r²SCAN+rVV10": "275 to 400 °C", "optB88-vdW": "250 to 400 °C", "RPBE": "none"}}}